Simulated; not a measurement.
{"formula": "La2Ni3Ga", "space_group": "Fmmm", "property": "orbital make-up of the electronic states", "method": {"name": "r²SCAN, with Löwdin's projections of the states", "program": "our DFT code", "known_error": "In our tests on 61 crystals, our DFT code and VASP agreed within 0.05 eV on a centre and 1 point on a share nine times in ten, but another choice of orbitals often changes a share by 10 to 60% of itself, and typically moves a centre by 0.1 eV, or by 0.3 for an early metal's d and 0.7 for a metal's p."}, "notes": ["Our DFT code projects the states on free atoms' orbitals, made orthogonal by Löwdin's method, and our own script averages over energy, so counts and shares are approximate.", "A shell's centre is the mean energy of the middle 80% of its filled states, over all its element's atoms, and its marks are the means around their 10% and 90% points. Its count includes its share of the bonds, so a formally empty shell has one too.", "Energies are from the Fermi level, and states are counted down to −12 eV, or −17 for La 5d, Ga 4s and Ga 4p. A shell may have gaps between its marks, so its centre is a mean and needn't be a level. Weight in a distant band can pull a mark far out, and the centre too.", "Densities of states are of both spins, and are converged to about 5%, except beside narrow peaks and in dips. Those at the Fermi level are averaged over about 0.1 eV, so beside a steep edge they take in its tail.", "The rest of the states lies in shells that aren't named, such as most elements' outer s, or in no orbital, as between the atoms. Most metals' empty p shells aren't projected on, so their neighbours' counts and shares take in part of that weight.", "The d shell of La is wide enough to take in part of the neighbours' states, so its weight in the filled states and at the Fermi level can be too high.", "The f shell of La is empty in the free atom, so its count is mixed in from other states, and its weight in the filled states and at the Fermi level depends much on the projection."], "structure": {"cell": {"a": 8.144, "b": 8.36, "c": 14.224}, "sites": [["La", "8f", 0.25, 0.25, 0.25], ["La", "8g", 0.2418, 0, 0], ["Ni", "8i", 0, 0, 0.1647], ["Ni", "16m", 0, 0.2508, 0.4168], ["Ga", "8i", 0, 0, 0.334]], "relaxed_in": "r²SCAN", "starting_structure": "a calculated one from the Alexandria database"}, "values": {"filled_shells": {"La 5d": {"electrons_per_atom": 2.3, "centre_eV": -2.2, "lower_mark_eV": -5.2, "upper_mark_eV": -0.3}, "La 4f": {"electrons_per_atom": 0.2, "centre_eV": -1.55, "lower_mark_eV": -3.1, "upper_mark_eV": -0.2}, "Ni 3d": {"electrons_per_atom": 8.9, "centre_eV": -1.73, "lower_mark_eV": -2.6, "upper_mark_eV": -0.7}, "Ga 4s": {"electrons_per_atom": 1.2, "centre_eV": -6.56, "lower_mark_eV": -7.3, "upper_mark_eV": -2.6}, "Ga 4p": {"electrons_per_atom": 2.2, "centre_eV": -2.32, "lower_mark_eV": -5.5, "upper_mark_eV": -0.4}}, "states_at_the_fermi_level_per_eV_per_atom": 0.8, "mean_states_per_eV_per_atom_in_ranges_from_the_fermi_level": {"−1.5 to 0 eV": 1.49, "−0.3 to 0 eV": 1.03, "0 to 0.3 eV": 0.64, "0 to 1.5 eV": 0.92}, "shares_at_the_fermi_level_percent": {"Ni 3d": 34, "La 5d": 32, "Ga 4p": 15, "La 4f": 4, "Ga 4s": 1, "the rest": 13}, "states_at_the_fermi_level_per_eV_per_atom_of_its_element": {"La 5d": 0.77, "La 4f": 0.086, "Ni 3d": 0.54, "Ga 4s": 0.067, "Ga 4p": 0.73}}, "ground_state": {"method": "r²SCAN", "program": "our DFT code", "energy_above_hull_meV_per_atom": 76, "magnetic_order": "none"}, "notes_on_the_results": {"notes": ["Within 1.5 eV of the Fermi level the density of states, per eV and atom and averaged over about 0.1 eV, is highest (2.51) at −1.20 eV. It stays above half of that from −2.78 to −0.98 eV, which reaches beyond those 1.5 eV. Within 1.5 eV of the Fermi level it is lowest (0.58) at +0.20 eV.", "The remaining notes are on the crystal's structure and ground state.", "Another structure of this formula, one from Alexandria in space group P6_3/mmc, lies 19 meV per atom below the crystal."]}, "run_times": {"this_property": ["Our DFT code, r²SCAN single point with density of states (12 atoms, 7×7×7 k-mesh, 12×12×12 k-mesh for the density of states): 74 s on 16 vCPUs (Intel Xeon)."]}}